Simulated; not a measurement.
{"formula": "SnSbAs", "space_group": "P3m1", "property": "plasma frequency and Fermi velocity", "method": {"name": "r²SCAN+rVV10", "program": "The DFT code and BoltzTraP2 26.3.1", "known_error": "In our tests on 28 metals, its plasma frequencies missed the measured ones by 13% in the median and were mostly too high, most of all in the magnets Fe and FeSn, at 1.7 and 2.6 times the measured."}, "notes": ["BoltzTraP2 interpolated the bands from 724 irreducible k-points. The sums over the Fermi surface are at 300 K, without spin–orbit coupling. The plasma frequency is Drude's, unscreened. All electrons are taken to have one mean free path λ, which isn't calculated. Correlations that make electrons heavier are left out."], "structure": {"cell": {"a": 4.122, "c": 5.166}, "sites": [["Sn", "1a", 0, 0, 0], ["Sb", "1b", "1/3", "2/3", 0.3614], ["As", "1c", "2/3", "1/3", 0.6919]], "relaxed_in": "r²SCAN+rVV10", "starting_structure": "a calculated one from the Alexandria database"}, "values": {"plasma_frequency_eV": 9.79, "rms_fermi_velocity_1e5_m_per_s": 13.1, "resistivity_times_mean_free_path_1e-16_ohm_m2": 7.15, "lowest_plasma_frequency_eV": 9.7, "highest_plasma_frequency_eV": 9.95, "resistivity_times_mean_free_path_along_best_axis_1e-16_ohm_m2": 7.12, "resistivity_times_mean_free_path_along_worst_axis_1e-16_ohm_m2": 7.2}, "ground_state": {"method": "r²SCAN+rVV10", "program": "dft", "energy_above_hull_meV_per_atom": 120, "magnetic_order": "none"}, "notes_on_the_results": {"notes": ["The plasma frequency is 9.70 eV in the ab plane and 9.95 along c, with a root mean square of 9.79. On their own k-mesh, these sums have 0.54 states per eV and atom at the Fermi level.", "The resistivity times λ is 7.12 × 10⁻¹⁶ Ω m² in the ab plane and 7.20 along c, with a harmonic mean of 7.15."]}, "run_times": {"this_property": ["r²SCAN+rVV10 single point with band energies, 4 runs (3 atoms, 800 k-points): from 15 s (bands at 101 k-points) to 32 s (bands at 320 k-points) on 4 vCPUs (Intel Xeon), summing to 86 s.", "r²SCAN+rVV10 single point with band energies (3 atoms, 800 k-points, bands at 724 k-points): 10 s on 16 vCPUs (Intel Xeon).", "BoltzTraP2, band interpolation and Boltzmann transport, 3 runs (3 atoms, 4 bands): from 6 s (101 irreducible k-points) to 9 s (724 irreducible k-points) on 4 vCPUs (AMD EPYC), summing to 22 s.", "Together these used 9.9 vCPU-minutes."]}}